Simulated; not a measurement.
{"formula": "GaVO4", "space_group": "C2/m", "property": "band gap", "method": {"name": "HSE06, without phonons or spin–orbit coupling, but for the values that name the coupling", "program": "dft", "known_error": "In our tests on 25 oxides of early transition metals to which it gave 2 to 4 eV, HSE06 missed the measured gap, mostly an edge of absorption, by 0.4 eV on average, and was usually too wide."}, "notes": ["HSE06's band edges were sought on its k-mesh, at points where the ground state's bands lie at or near their edges, and where its own levels pointed to a narrower gap. So a place that symmetry doesn't fix is usually taken from those bands, and is only rough.", "Coordinates of k are in the reciprocal axes of the conventional cell."], "values": {"band_gap_eV": 3.71, "gap_type": "indirect", "valence_top_at": "near k = (0.03, 0.53, 0.03)", "conduction_bottom_at": "near k = (0.94, 0.33, −0.39)", "least_direct_gap_eV": 3.84, "least_direct_gap_at": "near k = (0.97, 0.42, −0.14)", "band_gap_with_spin_orbit_eV": 3.7}, "structure": {"cell": {"a": 12.028, "b": 3.615, "c": 6.548, "beta": 107.58}, "sites": [["Ga", "4i", 0.1991, 0, 0.3076], ["V", "4i", 0.0996, 0, 0.7348], ["O", "4i", 0.0488, 0, 0.3491], ["O", "4i", 0.1366, 0, 0.9978], ["O", "4i", 0.2557, 0, 0.6515], ["O", "4i", 0.3712, 0, 0.3046]], "relaxed_in": "r²SCAN", "starting_structure": "a calculated one from the Alexandria database"}, "ground_state": {"method": "r²SCAN", "program": "dft", "energy_above_hull_meV_per_atom": 24, "band_gap_eV": 2.57, "magnetic_order": "none"}, "notes_on_the_results": {"notes": ["The gap with spin–orbit coupling is HSE06's, less the 0.01 eV that the coupling takes from the gap in r²SCAN on this structure.", "The remaining notes are on the crystal's structure and ground state.", "The crystal lies 24 meV per atom above another structure of this formula, one built by analogy with a form of InVO₄, in space group Cmcm."]}, "run_times": {"this_property": ["HSE06 single point with band energies (12 atoms, 80 k-points, bands at 9 k-points): 20 s on 16 vCPUs (AMD EPYC).", "r²SCAN+SOC single point with band energies (12 atoms, 80 k-points, with a search for the band edges over many further k-points): 12 s on 16 vCPUs (AMD EPYC).", "Together these used 8.5 vCPU-minutes.", "Of these, the runs added for a study of the band edges with spin–orbit coupling (methods run: r²SCAN+SOC) used 3.2 vCPU-minutes.", "A calculation may also rest on runs that weren't added for it."]}}